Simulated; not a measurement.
{"material": "amorphous SiO₂/largely crystalline HfO₂ with an oxide layer of 50% Dy and 50% Gd", "family": "dipole layers between amorphous silica and largely crystalline hafnia", "design": {"dopant": "Dy", "codopant": "Gd", "share": 50}, "added_cations_1e14_per_cm2": {"Dy": 3.63, "Gd": 3.63}, "method": "Learned potentials made this structure. NEP89 quenched the two films, and PET-MAD relaxed them, and then, with every mass set to 25 u, melted the middle of the stack at 5000 K, held it at 3200 K for 4.5 ps, cooled it to 1400 K in 9 ps and then to 100 K, and relaxed it. r²SCAN in VASP at 420 eV (PAW, Γ point, dipole correction) then relaxed it for up to 12 steps, towards 0.12 eV/Å. Atoms tagged 0 stayed where the potentials put them, and those tagged 2 moved as one body. A threshold shift is the vacuum step of a blank, which is the same stack with a layer of HfO₂, less this stack's. The learned potential is poor for open 4f shells, so it melted Y in place of Dy, and only the DFT relaxation tells the two apart. There Dy is trivalent, with its 4f electrons held in the core, so their levels are left out of the gap. The learned potential is poor for open 4f shells, so it melted Y in place of Gd, and only the DFT relaxation tells the two apart. There Gd is trivalent, with its 4f electrons held in the core, so their levels are left out of the gap. Our DFT code has no PAW file of Eu, Gd or Yb with 4f in the core, so VASP calculated these cells. The undoped ones are our DFT code's.", "check_against_measurements": "This method missed its check: for six elements, differences between mean shifts were 0.32 V off, where 0.25 was allowed and predicting no change gives 0.44. That supports a large change's direction, and not its size. The other quantities are unchecked. Measured with Dy alone, in other stacks: about −0.25 V from a 1 nm cap, of which an unknown share reached the interface (Van Elshocht et al., Journal of Vacuum Science and Technology B 27, 209, 2009). Measured with Gd alone, in other stacks: about −0.35 V from a cap of unknown dose, though +0.11 V without the gate's silicon overlayer (Caraveo-Frescas et al., Applied Physics Letters, 2012).", "limits": "There is no silicon channel, gate metal or fixed charge, and the layer was put at the interface by hand. The potentials have no explicit long-range electrostatics. PET-MAD's energies favour large dipoles more than r²SCAN's do, so it probably exaggerates differences between layers. The slab's free faces can set its gap. The melt's height is fixed by an assumed volume for each oxide, which the added thickness mostly repeats.", "note": "This is one small glass. Its step scatters from glass to glass by 0.6 to 1.2 V, depending on the layer, so only the mean of many is a prediction. A state's shares are of its weight inside VASP's PAW spheres, and another division would give other shares.", "caution": "Some of these results are doubtful; see the notes after them.", "zero_of_the_shifts": "The blank only adds HfO₂ to HfO₂, which should shift nothing, yet its vacuum step lies 0.26 ± 0.05 V from that of the stack with no layer, for an unknown cause. So the zero of these shifts is unsure by about that much, and those from the blank were mostly more negative than the measured ones.", "threshold_shift_of_all_cells_V": {"mean": -0.397, "standard_error": 0.07, "cells": 128, "mean_from_the_stack_with_no_layer": -0.133}, "r2SCAN": {"vacuum_step_hafnia_less_silica_eV": -1.777, "slab_gap_eV": 3.347, "highest_filled_state_shares": {"O": 0.9, "Si": 0.01, "Hf": 0.0, "Dy": 0.05, "Gd": 0.04}, "lowest_empty_state_shares": {"O": 0.14, "Si": 0.0, "Hf": 0.85, "Dy": 0.0, "Gd": 0.0}, "threshold_shift_V": 0.36, "largest_force_left_eV_per_angstrom": 0.19, "dopants": {"Dy": {"effective_coordination_number": 5.07, "oxygen_bond_angstrom": 2.253, "share_of_its_oxygens_on_Si": 0.79, "share_of_its_oxygens_on_Hf": 0.26}, "Gd": {"effective_coordination_number": 5.62, "oxygen_bond_angstrom": 2.321, "share_of_its_oxygens_on_Si": 0.55, "share_of_its_oxygens_on_Hf": 0.6}}, "Si_O_Si_bridges": 35, "oxygens_on_one_Si": 26, "O_O_bonds": 0}, "structure_from_the_learned_potentials": {"cell_angstrom": [10.5, 10.5, 29.0], "elements": "O O O O O O Si O O O O O Si Si O O Si O O Si O O Si Si O O O Si O Si Si O O O O O Si O O O Si O O Si Si Si O Si Si Si Si Si O O Si Si O O O O O Si O O Si O O O O O O O Hf O Hf Hf O Hf Hf Hf O Hf O O O O O O O Hf Hf O Hf Hf O O O O Hf O O O Hf O O O O Hf O O O O O Hf O O O Hf Hf Hf O Hf O O O Hf Hf O O O O O O O O O O Hf Hf O O O Hf O Dy Dy O O O Gd O O O O Gd Dy O O O O Gd O Gd Dy", "tags": "11011101000011110100001111110101011001101010001011111001111110011000000121112121222212212121211121221121211211122111211112222122112212222121112211111111111111111111", "positions_angstrom": [[1.181, 6.682, 15.702], [0.405, 4.418, 11.561], [5.738, 10.232, 6.15], [8.228, 2.353, 14.762], [1.689, 1.7, 20.259], [5.313, 2.355, 9.385], [6.43, 6.566, 7.379], [9.46, 7.753, 13.771], [1.25, 0.537, 7.264], [0.655, 1.933, 5.143], [3.642, 8.702, 6.589], [6.142, 5.999, 8.9], [5.194, 4.955, 15.137], [4.22, 7.316, 10.521], [10.057, 1.267, 8.878], [1.957, 1.024, 12.237], [0.728, 7.141, 7.78], [1.938, 1.869, 9.579], [9.621, 7.134, 5.233], [8.644, 1.46, 8.118], [10.139, 5.967, 7.537], [3.02, 0.403, 5.471], [6.486, 5.722, 10.466], [1.584, 4.115, 12.613], [5.457, 10.462, 12.86], [4.946, 5.97, 11.015], [7.595, 9.524, 11.988], [10.367, 8.918, 13.121], [0.461, 9.756, 5.038], [3.861, 10.072, 15.739], [0.999, 1.764, 8.3], [6.864, 4.189, 10.621], [2.16, 6.698, 7.127], [0.914, 7.363, 9.361], [7.716, 6.48, 11.134], [4.944, 6.432, 6.664], [1.363, 0.512, 5.647], [7.84, 2.312, 9.227], [6.486, 2.019, 11.794], [7.773, 0.113, 7.892], [4.848, 0.812, 9.391], [8.379, 9.39, 5.721], [4.417, 8.668, 15.137], [7.14, 9.61, 6.778], [4.124, 10.233, 6.528], [3.674, 7.267, 7.299], [4.535, 5.92, 14.056], [10.28, 2.947, 6.128], [1.43, 8.252, 10.583], [6.09, 9.717, 11.512], [2.216, 0.732, 10.705], [6.669, 2.646, 10.305], [1.218, 9.042, 14.08], [0.056, 8.493, 7.184], [9.87, 8.713, 5.731], [8.253, 3.938, 15.028], [2.746, 9.642, 16.884], [1.675, 9.788, 10.186], [5.108, 8.464, 11.177], [9.828, 10.443, 13.22], [9.245, 4.779, 14.012], [9.252, 5.818, 6.181], [8.962, 2.128, 6.666], [6.047, 10.407, 9.975], [1.554, 5.798, 19.045], [9.746, 4.379, 5.537], [3.961, 7.389, 8.894], [6.796, 8.162, 7.442], [7.65, 5.815, 6.586], [4.055, 0.388, 8.022], [0.745, 3.134, 7.443], [3.838, 0.708, 10.688], [5.126, 6.647, 22.432], [6.671, 6.896, 18.317], [5.278, 0.439, 18.486], [8.463, 5.614, 18.087], [5.125, 2.763, 23.905], [6.906, 8.227, 19.8], [3.375, 4.059, 23.535], [1.511, 0.287, 18.101], [1.626, 2.764, 23.908], [6.877, 9.31, 23.533], [10.376, 0.28, 22.147], [6.875, 2.809, 21.951], [10.426, 9.315, 17.811], [5.128, 8.015, 23.903], [5.125, 10.456, 23.957], [1.704, 9.277, 19.642], [3.374, 2.808, 21.95], [3.081, 2.708, 16.453], [3.376, 9.31, 23.533], [8.656, 9.393, 19.774], [6.873, 4.059, 23.535], [10.357, 2.747, 19.855], [3.359, 0.816, 14.745], [8.957, 4.136, 19.494], [3.376, 0.281, 22.143], [6.79, 4.634, 14.935], [8.624, 6.646, 22.433], [10.379, 8.06, 21.947], [10.309, 1.444, 18.372], [6.836, 4.404, 18.249], [10.376, 9.307, 23.534], [8.61, 1.768, 20.391], [3.377, 5.532, 22.146], [3.944, 3.765, 17.998], [5.1, 1.611, 20.252], [1.625, 6.645, 22.431], [6.883, 1.635, 18.346], [1.084, 3.196, 13.976], [0.154, 6.395, 18.398], [8.626, 8.014, 23.904], [8.625, 10.456, 23.962], [7.009, 3.044, 19.793], [5.075, 6.87, 20.274], [3.029, 6.416, 18.558], [10.377, 2.807, 21.953], [0.532, 4.85, 15.243], [10.281, 8.235, 19.687], [3.471, 2.879, 19.804], [1.442, 1.388, 16.377], [5.127, 1.396, 22.432], [3.377, 8.059, 21.948], [1.625, 5.205, 23.958], [5.125, 5.205, 23.96], [5.082, 5.452, 18.547], [1.626, 1.396, 22.435], [8.627, 2.765, 23.908], [1.731, 4.075, 16.581], [5.141, 4.132, 20.149], [8.622, 5.205, 23.961], [6.874, 5.532, 22.145], [1.566, 4.243, 19.508], [6.879, 8.06, 21.948], [1.625, 8.014, 23.902], [6.878, 0.284, 22.145], [1.627, 10.455, 23.96], [3.331, 8.079, 19.898], [10.375, 4.059, 23.537], [1.517, 6.816, 20.379], [6.713, 9.435, 18.116], [8.6, 6.888, 20.094], [8.628, 1.397, 22.436], [10.373, 5.532, 22.147], [7.657, 0.454, 13.637], [9.507, 6.002, 12.175], [4.423, 3.478, 15.138], [5.133, 0.263, 16.495], [4.825, 9.363, 19.7], [8.543, 0.21, 17.785], [9.132, 4.372, 16.433], [5.134, 5.845, 16.525], [2.737, 7.527, 11.254], [8.125, 9.72, 15.737], [6.564, 8.14, 16.29], [2.864, 7.216, 14.227], [3.029, 3.562, 12.226], [3.353, 1.386, 18.267], [0.233, 8.178, 11.685], [1.537, 5.56, 13.488], [4.326, 1.905, 12.762], [8.489, 7.027, 16.613], [1.094, 0.989, 14.203], [10.13, 8.162, 15.905]]}, "structure_after_r2SCAN": {"cell_angstrom": [10.5, 10.5, 29.0], "elements": "O O O O O O Si O O O O O Si Si O O Si O O Si O O Si Si O O O Si O Si Si O O O O O Si O O O Si O O Si Si Si O Si Si Si Si Si O O Si Si O O O O O Si O O Si O O O O O O O Hf O Hf Hf O Hf Hf Hf O Hf O O O O O O O Hf Hf O Hf Hf O O O O Hf O O O Hf O O O O Hf O O O O O Hf O O O Hf Hf Hf O Hf O O O Hf Hf O O O O O O O O O O Hf Hf O O O Hf O Dy Dy O O O Gd O O O O Gd Dy O O O O Gd O Gd Dy", "tags": "11011101000011110100001111110101011001101010001011111001111110011000000121112121222212212121211121221121211211122111211112222122112212222121112211111111111111111111", "positions_angstrom": [[1.007, 6.645, 15.427], [0.16, 4.273, 11.33], [5.738, 10.232, 6.15], [8.151, 2.347, 14.735], [1.383, 1.698, 19.89], [5.356, 2.288, 9.449], [6.43, 6.566, 7.379], [9.246, 7.703, 13.644], [1.25, 0.537, 7.264], [0.655, 1.933, 5.143], [3.642, 8.702, 6.589], [6.142, 5.999, 8.9], [4.927, 4.903, 14.854], [4.11, 7.278, 10.521], [10.055, 1.25, 8.883], [1.882, 0.985, 12.194], [0.728, 7.141, 7.78], [1.933, 1.868, 9.572], [9.621, 7.134, 5.233], [8.644, 1.46, 8.118], [10.139, 5.967, 7.537], [3.02, 0.403, 5.471], [6.382, 5.695, 10.463], [1.377, 4.074, 12.358], [5.328, 10.533, 12.792], [4.834, 5.926, 10.975], [7.41, 9.354, 12.036], [10.094, 8.901, 12.987], [0.461, 9.756, 5.038], [3.557, 10.031, 15.579], [0.999, 1.764, 8.3], [6.745, 4.166, 10.685], [2.16, 6.698, 7.127], [0.881, 7.314, 9.358], [7.577, 6.506, 11.114], [4.944, 6.432, 6.664], [1.363, 0.512, 5.647], [7.861, 2.399, 9.166], [6.734, 1.917, 11.761], [7.773, 0.113, 7.892], [4.838, 0.768, 9.404], [8.379, 9.39, 5.721], [4.001, 8.646, 14.876], [7.14, 9.61, 6.778], [4.124, 10.233, 6.528], [3.674, 7.267, 7.299], [4.255, 5.85, 13.765], [10.28, 2.947, 6.128], [1.335, 8.239, 10.561], [5.944, 9.646, 11.516], [2.18, 0.7, 10.666], [6.736, 2.619, 10.31], [0.916, 9.069, 13.99], [0.056, 8.493, 7.184], [9.87, 8.713, 5.731], [8.033, 3.946, 14.855], [2.591, 9.65, 16.877], [1.642, 9.756, 10.149], [4.897, 8.443, 11.254], [9.596, 10.439, 12.948], [9.018, 4.736, 13.792], [9.252, 5.818, 6.181], [8.962, 2.128, 6.666], [5.98, 10.282, 9.962], [1.242, 5.836, 18.692], [9.746, 4.379, 5.537], [3.961, 7.389, 8.894], [6.796, 8.162, 7.442], [7.65, 5.815, 6.586], [4.055, 0.388, 8.022], [0.745, 3.134, 7.443], [3.794, 0.682, 10.668], [4.791, 6.654, 22.071], [6.31, 6.962, 17.985], [4.98, 0.441, 18.188], [8.121, 5.715, 17.823], [4.791, 2.77, 23.545], [6.587, 8.26, 19.471], [3.041, 4.066, 23.175], [1.232, 0.368, 17.974], [1.291, 2.771, 23.547], [6.542, 9.318, 23.172], [10.041, 0.288, 21.786], [6.541, 2.817, 21.59], [10.197, 9.403, 17.595], [4.794, 8.023, 23.542], [4.791, 10.463, 23.597], [1.39, 9.312, 19.46], [3.039, 2.816, 21.59], [2.759, 2.708, 16.189], [3.041, 9.317, 23.172], [8.363, 9.39, 19.499], [6.539, 4.067, 23.175], [10.036, 2.841, 19.527], [3.065, 0.837, 14.667], [8.618, 4.184, 19.196], [3.041, 0.289, 21.783], [6.524, 4.527, 14.686], [8.289, 6.653, 22.073], [10.045, 8.067, 21.586], [10.041, 1.553, 18.075], [6.526, 4.468, 17.954], [10.042, 9.314, 23.174], [8.288, 1.799, 20.031], [3.042, 5.539, 21.786], [3.614, 3.815, 17.694], [4.775, 1.621, 19.94], [1.291, 6.653, 22.07], [6.511, 1.712, 18.015], [0.953, 3.208, 13.79], [-0.149, 6.473, 18.056], [8.292, 8.022, 23.544], [8.291, 10.464, 23.602], [6.7, 3.086, 19.456], [4.73, 6.887, 19.944], [2.715, 6.449, 18.216], [10.042, 2.814, 21.593], [0.297, 4.855, 14.982], [9.984, 8.278, 19.395], [3.192, 2.916, 19.478], [1.17, 1.353, 16.206], [4.792, 1.404, 22.072], [3.042, 8.066, 21.588], [1.291, 5.212, 23.598], [4.791, 5.213, 23.599], [4.765, 5.483, 18.218], [1.291, 1.403, 22.074], [8.292, 2.772, 23.547], [1.4, 4.056, 16.358], [4.827, 4.154, 19.826], [8.288, 5.213, 23.601], [6.54, 5.539, 21.785], [1.229, 4.285, 19.195], [6.545, 8.068, 21.587], [1.291, 8.021, 23.541], [6.544, 0.291, 21.784], [1.292, 10.462, 23.6], [3.023, 8.12, 19.536], [10.04, 4.067, 23.176], [1.215, 6.833, 20.038], [6.463, 9.512, 17.866], [8.271, 6.897, 19.754], [8.293, 1.404, 22.076], [10.039, 5.539, 21.787], [7.515, 0.579, 13.412], [9.391, 5.958, 12.006], [4.153, 3.41, 14.855], [4.953, 0.116, 16.2], [4.546, 9.377, 19.417], [8.273, 0.324, 17.491], [8.875, 4.501, 16.217], [4.822, 5.774, 16.227], [2.61, 7.475, 11.265], [7.939, 9.814, 15.497], [6.325, 8.329, 15.933], [2.614, 7.193, 13.882], [2.84, 3.571, 11.98], [3.113, 1.452, 17.954], [0.09, 8.168, 11.592], [1.239, 5.549, 13.182], [4.067, 1.933, 12.8], [8.211, 7.141, 16.402], [0.736, 0.995, 14.052], [9.983, 8.124, 15.764]]}, "notes_on_the_results": {"known_limit": "Where our DFT code holds a lanthanide's 4f shell in the core, it uses pslibrary's PAW files with an added f projector. That projector was set by agreement with VASP, so a repeat in VASP isn't wholly independent. "}, "run_times": ["melt and quench of 2 cells with the learned potential PET-MAD, 64 runs (164 atoms): 2,118 to 5,476 s each on 4 vCPUs (AMD EPYC, Intel Xeon).", "r²SCAN relaxation in VASP, 128 runs (164 atoms): 1,031 to 5,583 s each on 16 vCPUs (AMD EPYC, Intel Xeon).", "HSE06 single point in VASP, 4 runs (164 atoms): 1,487 to 2,239 s each on 16 vCPUs (AMD EPYC)."]}